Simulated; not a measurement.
{"formula": "LiAm(CO3)2", "space_group": "C2/c", "property": "band gap", "method": {"name": "HSE06, without phonons or spin–orbit coupling", "program": "our DFT code", "known_error": "We have no test on such magnets, and in our tests on four magnetic dioxides of actinides HSE06 missed the measured gap by 0.3 eV on average."}, "notes": ["The least direct gap is taken within one spin.", "With americium this gap may depend on the code: in our one test, of its diiodide, VASP's was 0.4 eV narrower than our DFT code's.", "HSE06's band edges were sought on its k-mesh, at points where the ground state's bands lie at or near their edges, and where its own levels pointed to a narrower gap. So a place that symmetry doesn't fix is usually taken from those bands, and is only rough.", "Spin–orbit coupling, which is left out, splits a partly filled f shell, and may change this gap markedly.", "Coordinates of k are in the reciprocal axes of the conventional cell.", "The remaining notes are on the crystal's structure and ground state.", "Nearly all the compounds of Am from which the hull is built are copies of like elements' compounds, so a missing competing phase is likelier than usual.", "A partly filled 5f shell has several states in r²SCAN, and a calculation can end in one that is up to 0.1 eV per atom above the lowest, with another gap and another ranking of the magnetic orders. In our tests against measurement, r²SCAN bound trivalent americium too weakly, by about 0.8 eV for each Am atom, and tetravalent by 0.4. So it can make americium divalent where it really isn't.", "The ground state's moments on americium are the spins alone, without the orbital moments that spin–orbit coupling brings. In trivalent americium, the usual kind, the orbital moment cancels the spin, so americium may really have no moment.", "r²SCAN puts the filled 5f levels of americium too high and the empty ones too low, so the real gap may be much wider than r²SCAN's, as it was by 1.5 to 2 eV in our tests of three dioxides.", "r²SCAN can choose the wrong magnetic order, or give one to a crystal that really has none."], "caution": "The crystal's structure or ground state is in some doubt; see the notes after the results.", "values": {"band_gap_eV": 3.38, "gap_type": "indirect, but nearly direct", "valence_top_at": "near k = (0.13, 0, −0.26)", "conduction_bottom_at": "Γ", "least_direct_gap_eV": 3.39, "least_direct_gap_at": "Γ", "band_gap_with_spin_orbit_eV": null}, "structure": {"cell": {"a": 9.946, "b": 7.786, "c": 6.779, "beta": 124.16}, "sites": [["Li", "4e", 0, 0.2502, 0.25], ["Am", "4e", 0, 0.8136, 0.25], ["C", "8f", 0.2308, 0.4474, 0.6299], ["O", "8f", 0.1202, 0.3354, 0.5591], ["O", "8f", 0.1199, 0.0822, 0.1931], ["O", "8f", 0.2048, 0.4065, 0.0282]], "relaxed_in": "r²SCAN", "starting_structure": "a guess, made by putting other elements into another crystal's structure, with its cell estimated from like compounds, by learned potentials and a fit to DFT's volumes"}, "ground_state": {"method": "r²SCAN", "program": "our DFT code", "energy_above_hull_meV_per_atom": 0, "band_gap_eV": 0.64, "band_gap_with_spin_orbit_eV": 0.5, "magnetic_order": "ferromagnetic", "kind_of_order_is_decided_in_this_method": false}, "notes_on_the_results": {"notes": ["At their nearest, the two edges' k-points lie 0.25 Å⁻¹ apart.", "Both edges belong to the majority spin.", "HSE06 with spin–orbit coupling isn't set up here for magnets. The change that the coupling makes in r²SCAN would leave a gap of 3.24 eV, but what it does to this partly filled shell there needn't hold in HSE06.", "The remaining notes are on the crystal's structure and ground state.", "The magnetic order is undecided, since the lowest states are too close to rank with confidence.", "The gap depends on the order: in r²SCAN and on the same k-points, another state, with opposed spins and no net moment, has a gap that is 0.09 eV wider."]}, "run_times": {"this_property": ["Our DFT code, HSE06 single point with band energies, 2 runs (20 atoms, 36 k-points, bands at 5 k-points, spin-polarised): 2.8 to 3.5 min each on 16 vCPUs (Intel Xeon).", "Our DFT code, PBEsol+U single point, 2 runs (20 atoms, 16 k-points, spin-polarised): 14 to 17 s each on 4 vCPUs (Intel Xeon).", "Our DFT code, PBEsol+U search for the lowest filling of the orbitals (20 atoms, 16 k-points, spin-polarised, light settings): 50 s on 4 vCPUs (Intel Xeon).", "Together these used 1.8 vCPU-hours."]}}